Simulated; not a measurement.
{"formula": "FeGeAsO", "space_group": "P4/nmm", "property": "band gap", "method": {"name": "HSE06, without phonons or spin–orbit coupling", "program": "dft", "known_error": "In our tests HSE06 left no gap in two magnets that are measured to have one of about 1 eV or more."}, "notes": ["The calculation keeps the crystal's symmetry, so it could miss a gap that needs orbitals or charges to order, or atoms to pair.", "The remaining notes are on the crystal's structure and ground state.", "r²SCAN+rVV10 can give a metal moments that are too large, or that the real one lacks, and can choose the wrong order."], "caution": "The crystal's structure or ground state is in some doubt; see the notes after the results.", "structure": {"origin_choice": 2, "cell": {"a": 4.118, "c": 8.888}, "sites": [["Fe", "2c", 0.25, 0.25, 0.4969], ["Ge", "2a", 0.75, 0.25, 0], ["As", "2c", 0.25, 0.25, 0.8326], ["O", "2b", 0.75, 0.25, 0.5]], "relaxed_in": "r²SCAN+rVV10", "starting_structure": "a calculated one from the Open Quantum Materials Database"}, "values": {"band_gap_eV": 0.0}, "ground_state": {"method": "r²SCAN+rVV10", "program": "dft", "energy_above_hull_meV_per_atom": 460, "band_gap_eV": 0.0, "magnetic_order": "antiferromagnetic"}, "notes_on_the_results": {"notes": ["The remaining notes are on the crystal's structure and ground state.", "In its magnetic order, a distortion strains the crystal by up to 0.4%, which is averaged out in the structure that is given."]}, "run_times": {"this_property": ["HSE06 single point with band energies (16 atoms, 64 k-points, bands at 9 k-points, spin-polarised): 17 min on 16 vCPUs (AMD EPYC).", "HSE06 single point with band energies (16 atoms, 64 k-points, bands at 9 k-points, spin-polarised): 7.3 min on 32 vCPUs (AMD EPYC).", "PBEsol+U single point, 2 runs (16 atoms, 9 k-points, spin-polarised): 7 to 11 s each on 4 vCPUs (AMD EPYC).", "PBEsol+U search for the lowest filling of the orbitals (16 atoms, 9 k-points, spin-polarised, light settings): 25 s on 4 vCPUs (AMD EPYC).", "Together these used 8.5 vCPU-hours."]}}